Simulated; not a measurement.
{"formula": "FePtInO6", "space_group": "P4_2nm", "property": "Bader charges", "method": {"name": "r²SCAN+U (U = 2.5 eV on Fe), with Bader's analysis of the density", "program": "our DFT code", "known_error": "In our tests on over 100 crystals, our DFT code's and VASP's mean charges of an element differed by 0.01 e in the median, and by about 0.3 e at most, in perchlorates, where our DFT code's match a calculation with all the electrons."}, "notes": ["Sites are numbered by element in the order of the structure's list, and are given only where an element's atoms differ by 0.05 e or more.", "A Bader charge is not an oxidation state: in a salt it's usually smaller, and in an alloy it also counts how the atoms share the space.", "Our own script averages the atoms' charges, and gives any maximum of the density on a bond between two like atoms of a non-metal or metalloid to those atoms.", "The values leave out spin–orbit coupling.", "The remaining notes are on the crystal's structure and ground state.", "The magnetic orders were compared without spin–orbit coupling, which is strong on Pt, and can change which is lowest.", "r²SCAN+U can choose the wrong magnetic order, or give one to a crystal that really has none."], "caution": "The crystal's structure or ground state is in some doubt; see the notes after the results.", "values": {"mean_charges_e": {"Fe": 1.97, "Pt": 2.01, "In": 2.03, "O": -1.0}, "charges_of_unlike_sites_e": {"O1": -1.03, "O2": -1.01, "O3": -0.97}, "mean_basin_volumes_Å3": {"Fe": 7.7, "Pt": 11.4, "In": 11.3, "O": 12.1}}, "structure": {"cell": {"a": 4.652, "c": 9.524}, "sites": [["Fe", "2a", 0, 0, 0], ["Pt", "2a", 0, 0, 0.3323], ["In", "2a", 0, 0, 0.6646], ["O", "4c", 0.1818, 0.1818, 0.1676], ["O", "4c", 0.1998, 0.1998, 0.4866], ["O", "4c", 0.2098, 0.2098, 0.8384]], "relaxed_in": "r²SCAN+U (U = 2.5 eV on Fe)", "starting_structure": "a calculated one from the Alexandria database"}, "ground_state": {"method": "r²SCAN+U", "program": "our DFT code", "energy_above_hull_meV_per_atom": 189, "magnetic_order": "antiferromagnetic"}, "notes_on_the_results": {"notes": ["The remaining notes are on the crystal's structure and ground state.", "The ground state's band edges weren't searched for again with spin–orbit coupling, so its gap with that may be too wide.", "The crystal has moments on Pt, which has no U, and in our tests on such compounds so narrow a gap in r²SCAN+U was typically a seventh of HSE06's."]}, "run_times": {"this_property": ["Our DFT code, r²SCAN+U single point with Bader charges (36 atoms, 100 k-points, spin-polarised): 49 s on 16 vCPUs (AMD EPYC)."]}}